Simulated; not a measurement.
{"material": "NiGe on BeTe(110)", "family": "semiconductors under one contact", "design": {"semiconductor": "BeTe", "face": "(110)", "contact": "NiGe"}, "name": "NiGe on BeTe(110)", "semiconductor": "BeTe", "semiconductor_face": "(110)", "contact": "NiGe", "contact_structure": "MnP type", "contact_space_group": "Pnma", "spin": "none, so any magnetic order is left out", "terminating_element": null, "segregated_element": null, "method": "Periodic cells of alternating semiconductor and contact, each with two interfaces and its own orientation of the contact, which takes the strain. The learned potential PET-MAD chose each cell's endings and arrangement. Our DFT code then relaxed all but the semiconductor's middle in r²SCAN (PAW, 480 eV). A barrier joins r²SCAN's Fermi level to the bulk's HSE06 band edges through the electrostatic potential in that middle, with spin–orbit coupling in the valence edge. It and the interface energy are means of the cell's two interfaces. The interface energy is against the bulk semiconductor and the strained contact, whose strain energy is the learned potential's, at the chemical potentials given, which are in the middle of any range that is left free, and against the pure element for any added atoms. That with no reservoir has each cell at the potentials that favour it least, of those that the two crystals allow. A relaxation has settled once its forces are under 0.12 eV/Å and the next step promises under 0.03 eV, or once they are under 0.35 eV/Å and two steps have gained under 0.03 eV.", "check_against_measurements": {"summary": "The calculated electron barriers were compared with 84 published values, for cleanly laid metals and a few silicides on 16 semiconductors, and their difference between two semiconductors under one contact was 0.42 eV off (root mean square), or 0.38 eV without two partly finished cases. Diamond, SiC, GaN and ZnO were then set aside, as their barriers had been 0.6 to 1.2 eV off in separate checks of changing the contact, and on the other eleven it was 0.30 eV off, against 0.58 eV for predicting none, with barriers that were 0.16 eV too low on average, and nearly 0.4 eV on ZnS, ZnTe and CdTe. The difference between two contacts on one III–V crystal was worse than predicting none, and so was that between two nitrides or other such compounds on Si or Ge. On Ge, counting a later comparison, six of the seven contacts that were calculated under 0.35 eV measure 0.49 to 0.60. The ordered alloys, InAs, GaSb, AlSb, AlP, BP, BAs, BeTe, CdSe, the polar faces of CdS, compound contacts on any of these but Si and Ge, hole barriers, interface energies and the effect of changing the face are unchecked.", "properties": {"electron barrier": {"bar": "missed, with an error in a change of 0.42 eV, against a bar of 0.40 and 1.50 for predicting no change, once two partly finished cases are counted", "least_change_taken_as_resolved": "0.45 eV"}}, "failed": {"a barrier's change between two contacts on one III–V crystal": "an error in a change of 0.22 eV, against a bar of 0.40 and 0.17 for predicting no change", "a barrier's change between two nitrides or other such compounds on Si or Ge": "an error in a change of 0.36 eV, against a bar of 0.40 and 0.26 for predicting no change"}}, "notes": ["every interface is clean and at 0 K; the search lets the outer 3 to 4 Å of each crystal mix, which for a reactive metal can take up most or all of the contact, as that may be only 11 Å thick", "the search is short and can miss the lowest arrangement, and the barriers have no image lowering or band bending", "the k-mesh is shifted to leave out the zone's centre, so states at a band's very edge aren't sampled; a negative barrier means that the Fermi level lies in the band, and its size is rough", "VASP supplied the band edges' small steps from the k-mesh to the true extrema, and the spin–orbit shift"], "caution": "Some of these results are doubtful; see the notes after them.", "electron_barrier_eV": 1.76, "hole_barrier_eV": 0.65, "hse06_band_gap_eV": 2.41, "interface_energy_J_per_m2": 1.39, "interface_energy_with_no_reservoir_J_per_m2": 1.68, "values_are": "means over the cells", "cells_without_a_result": 0, "barrier_standard_error_eV": 0.07, "barrier_standard_error_is": "from the 0.14 eV by which such a contact's cells usually scatter", "chemical_potentials_against_the_elements_eV": {"Be": -0.47, "Te": -0.47, "Ni": -0.26, "Ge": -0.26}, "cells": [{"contact_face": "(100)", "contact_strains_percent": [-2.5, -3.3], "area_angstrom2": 113.3, "formula": "Be60Ge48Ni59Te65", "electron_barrier_eV": 1.71, "hole_barrier_eV": 0.7, "interface_energy_J_per_m2": 1.36, "rough_electron_barriers_at_the_semiconductors_upper_and_lower_faces_from_the_field_in_its_middle_eV": [1.55, 1.87], "k_mesh": [6, 2, 1], "largest_force_eV_per_angstrom": 0.051, "relaxation_settled": true, "thickest_mixed_layer_angstrom": 0.0, "contact_atoms": 107, "contact_atoms_over_3.6_angstrom_from_the_semiconductors": 65, "structure_from_the_learned_potential": {"lattice_angstrom": [[0.0, 5.66, 0.0], [-20.012, 0.0, 0.0], [-9.694, 1.403, 37.805]], "species": ["Ni", "Ni", "Ni", "Ni", "Ni", "Ni", "Ni", "Ni", "Ni", "Ni", "Ni", "Ni", "Ge", "Ge", "Ge", "Ge", "Ge", "Ge", "Ge", "Ge", "Ge", "Ge", "Ge", "Ge", "Ni", "Ni", "Ni", "Ni", "Ni", "Ni", "Ni", "Ni", "Ni", "Ni", "Ni", "Ni", "Te", "Be", "Be", "Te", "Te", "Te", "Te", "Te", "Te", "Te", "Te", "Te", "Be", "Be", "Be", "Be", "Be", "Be", "Be", "Be", "Be", "Be", "Te", "Te", "Te", "Te", "Te", "Te", "Te", "Te", "Te", "Te", "Be", "Be", "Be", "Be", "Be", "Te", "Te", "Te", "Te", "Te", "Be", "Be", "Be", "Be", "Be", "Te", "Te", "Te", "Te", "Te", "Be", "Be", "Be", "Be", "Be", "Te", "Te", "Te", "Te", "Te", "Be", "Be", "Be", "Be", "Be", "Te", "Te", "Te", "Te", "Te", "Be", "Be", "Be", "Be", "Be", "Te", "Te", "Te", "Te", "Te", "Be", "Be", "Be", "Be", "Be", "Te", "Te", "Te", "Te", "Te", "Be", "Be", "Be", "Be", "Be", "Te", "Te", "Te", "Te", "Te", "Be", "Be", "Be", "Be", "Be", "Be", "Be", "Be", "Be", "Be", "Te", "Te", "Te", "Te", "Te", "Te", "Te", "Te", "Te", "Te", "Be", "Be", "Be", "Ni", "Ni", "Ni", "Ni", "Ni", "Ni", "Ni", "Ni", "Ni", "Ge", "Ge", "Ni", "Ge", "Ge", "Ge", "Ge", "Ni", "Ge", "Ge", "Ge", "Ge", "Ge", "Ge", "Ni", "Ni", "Ni", "Ni", "Ni", "Ni", "Ni", "Ni", "Ni", "Ni", "Ni", "Ni", "Ge", "Ge", "Ge", "Ge", "Ge", "Ge", "Ge", "Ge", "Ge", "Ge", "Ge", "Ge", "Ni", "Ni", "Ni", "Ni", "Ni", "Ni", "Ni", "Ni", "Ni", "Ni", "Ni", "Ni", "Ge", "Ge", "Ge", "Ge", "Ge", "Ge", "Ge", "Ge", "Ge", "Ge", "Ge", "Ge"], "cartesian_positions_angstrom": [[-0.683, 5.474, -16.298], [-7.055, 5.414, -16.378], [-2.293, 1.922, -16.297], [-13.872, 5.445, -16.123], [-10.511, 5.464, -16.224], [-17.267, 5.485, -16.147], [-8.792, 1.862, -16.223], [-18.988, 1.875, -16.138], [-3.714, 5.476, -16.153], [-5.301, 1.846, -16.197], [-15.563, 1.89, -16.014], [-12.168, 1.88, -16.058], [-19.024, 4.158, -15.344], [-8.792, 4.118, -15.431], [-5.395, 4.069, -15.313], [-15.642, 4.19, -15.125], [-2.144, 4.043, -15.154], [-12.135, 4.178, -15.15], [-0.691, 1.185, -14.412], [-7.006, 1.202, -14.476], [-13.873, 1.249, -14.238], [-3.548, 1.63, -14.288], [-10.424, 1.225, -14.289], [-17.387, 1.251, -14.219], [-7.163, 4.637, -13.899], [-8.641, 2.574, -13.713], [-19.192, 2.648, -13.598], [-13.903, 4.61, -13.581], [-4.97, 5.676, -13.674], [-10.211, 4.617, -13.612], [-17.633, 4.626, -13.571], [-15.631, 2.597, -13.5], [-12.117, 2.595, -13.52], [-5.521, 2.682, -13.458], [-2.274, 5.492, -13.312], [-1.856, 2.868, -13.112], [-20.019, 4.549, -12.242], [-17.504, 2.688, -12.176], [-10.279, 2.676, -12.099], [-3.965, 4.12, -12.016], [-15.809, 4.516, -11.897], [-12.049, 4.503, -11.91], [-8.268, 4.164, -11.827], [-6.003, 1.409, -10.172], [-1.987, 1.442, -10.191], [-17.967, 1.487, -10.056], [-13.997, 1.564, -10.024], [-10.054, 1.433, -9.97], [0.007, 5.737, -9.995], [-3.999, 5.698, -9.934], [-7.996, 5.772, -9.858], [-15.917, 0.172, -9.784], [-12.097, 5.8, -9.771], [-5.99, 2.749, -8.093], [-1.998, 2.776, -8.092], [-18.02, 2.86, -8.015], [-14.009, 2.821, -7.986], [-10.004, 2.857, -7.983], [-0.008, 4.262, -8.049], [-3.999, 4.214, -8.009], [-7.988, 4.232, -7.989], [-16.009, 4.251, -7.968], [-12.01, 4.241, -7.951], [-14.008, 1.415, -6.004], [-10.006, 1.415, -6.004], [-6.004, 1.415, -6.004], [-2.001, 1.415, -6.004], [-18.011, 1.415, -6.004], [-12.007, 0.0, -6.004], [-8.005, 0.0, -6.004], [-4.002, 0.0, -6.004], [0.0, 0.0, -6.004], [-16.009, 0.0, -6.004], [-12.007, 4.245, -4.002], [-8.005, 4.245, -4.002], [-4.002, 4.245, -4.002], [-20.012, 4.245, -4.002], [-16.009, 4.245, -4.002], [-10.006, 2.83, -4.002], [-6.004, 2.83, -4.002], [-2.001, 2.83, -4.002], [-18.011, 2.83, -4.002], [-14.008, 2.83, -4.002], [-10.006, 1.415, -2.001], [-6.004, 1.415, -2.001], [-2.001, 1.415, -2.001], [-18.011, 1.415, -2.001], [-14.008, 1.415, -2.001], [-8.005, 0.0, -2.001], [-4.002, 0.0, -2.001], [0.0, 0.0, -2.001], [-16.009, 0.0, -2.001], [-12.007, 0.0, -2.001], [-8.005, 4.245, 0.0], [-4.002, 4.245, 0.0], [-20.012, 4.245, 0.0], [-16.009, 4.245, 0.0], [-12.007, 4.245, 0.0], [-6.004, 2.83, 0.0], [-2.001, 2.83, 0.0], [-18.011, 2.83, 0.0], [-14.008, 2.83, 0.0], [-10.006, 2.83, 0.0], [-6.004, 1.415, 2.001], [-2.001, 1.415, 2.001], [-18.011, 1.415, 2.001], [-14.008, 1.415, 2.001], [-10.006, 1.415, 2.001], [-4.002, 0.0, 2.001], [0.0, 0.0, 2.001], [-16.009, 0.0, 2.001], [-12.007, 0.0, 2.001], [-8.005, 0.0, 2.001], [-4.002, 4.245, 4.002], [-20.012, 4.245, 4.002], [-16.009, 4.245, 4.002], [-12.007, 4.245, 4.002], [-8.005, 4.245, 4.002], [-2.001, 2.83, 4.002], [-18.011, 2.83, 4.002], [-14.008, 2.83, 4.002], [-10.006, 2.83, 4.002], [-6.004, 2.83, 4.002], [-2.001, 1.415, 6.004], [-18.011, 1.415, 6.004], [-14.008, 1.415, 6.004], [-10.006, 1.415, 6.004], [-6.004, 1.415, 6.004], [0.0, 0.0, 6.004], [-16.009, 0.0, 6.004], [-12.007, 0.0, 6.004], [-8.005, 0.0, 6.004], [-4.002, 0.0, 6.004], [-4.016, 4.21, 7.958], [-20.002, 4.207, 7.964], [-8.024, 4.236, 7.976], [-15.986, 4.23, 7.992], [-12.018, 4.272, 8.025], [-1.996, 2.817, 7.981], [-6.027, 2.826, 7.996], [-17.99, 2.816, 8.007], [-10.032, 2.824, 8.049], [-13.998, 2.801, 8.074], [-8.064, 5.74, 9.854], [-4.021, 5.66, 9.871], [-12.004, 0.187, 9.911], [-15.967, 5.674, 9.943], [-20.013, 5.601, 9.948], [-2.005, 1.318, 9.928], [-18.006, 1.33, 9.988], [-6.02, 1.381, 9.999], [-9.995, 1.528, 10.144], [-14.027, 1.508, 10.208], [-0.09, 4.014, 11.801], [-3.876, 4.188, 11.808], [-7.912, 4.282, 11.891], [-16.119, 4.304, 12.003], [-11.946, 4.545, 11.982], [-2.054, 2.488, 12.012], [-6.34, 2.41, 12.185], [-17.814, 2.394, 12.146], [-10.052, 2.828, 12.52], [-13.938, 3.074, 12.643], [-13.634, 0.383, 13.29], [-7.1, 0.42, 13.452], [-3.712, 0.387, 13.538], [-1.957, 4.108, 13.545], [-5.574, 4.018, 13.564], [-18.365, 4.033, 13.541], [-16.917, 0.474, 13.52], [-9.326, 0.949, 13.85], [-12.056, 2.032, 13.828], [-7.798, 2.731, 14.014], [-5.387, 1.766, 14.324], [-1.96, 1.724, 14.288], [-15.217, 1.802, 14.244], [-18.578, 1.758, 14.37], [-11.338, 5.464, 14.478], [-9.934, 3.625, 14.728], [-13.627, 4.337, 14.798], [-0.202, 4.692, 14.948], [-3.665, 4.49, 15.168], [-16.889, 4.563, 15.222], [-6.992, 4.663, 15.268], [-0.264, 1.181, 15.961], [-3.631, 1.164, 16.053], [-6.962, 1.2, 16.118], [-13.452, 1.112, 15.878], [-11.886, 3.246, 15.965], [-16.878, 1.183, 16.069], [-1.865, 3.288, 16.093], [-18.651, 3.306, 16.147], [-5.335, 3.251, 16.204], [-10.079, 1.303, 16.119], [-15.201, 3.242, 16.101], [-8.428, 3.285, 16.41], [-5.267, 5.559, 17.228], [-8.593, 5.55, 17.215], [-11.732, 5.507, 16.912], [-15.138, 5.544, 17.02], [-18.585, 5.583, 17.167], [-1.929, 5.557, 17.149], [-3.571, 2.68, 17.81], [-6.835, 2.65, 17.981], [-10.226, 2.762, 17.848], [-13.496, 2.637, 17.644], [-16.878, 2.714, 17.79], [-0.266, 2.702, 17.806], [-3.568, 0.457, 18.91], [-6.886, 0.448, 18.947], [-10.287, 0.491, 18.803], [-13.459, 0.447, 18.608], [-16.804, 0.454, 18.775], [-0.258, 0.472, 18.834], [-5.179, 4.002, 18.969], [-8.543, 4.003, 18.96], [-11.943, 4.032, 18.727], [-15.107, 3.976, 18.749], [-18.557, 3.981, 18.856], [-1.944, 4.002, 18.887], [-5.212, 1.763, 20.025], [-8.601, 1.739, 19.93], [-11.956, 1.798, 19.792], [-15.08, 1.747, 19.809], [-18.523, 1.717, 19.855], [-1.908, 1.771, 19.964], [-3.548, 4.553, 20.671], [-6.906, 4.531, 20.658], [-10.306, 4.576, 20.494], [-13.519, 4.7, 20.442], [-16.757, 4.486, 20.466], [-0.224, 4.524, 20.539]]}, "structure_relaxed_in_r2scan": {"lattice_angstrom": [[0.0, 5.66, 0.0], [-20.012, 0.0, 0.0], [-9.691, 1.358, 37.821]], "species": ["Ni", "Ni", "Ni", "Ni", "Ni", "Ni", "Ni", "Ni", "Ni", "Ni", "Ni", "Ni", "Ge", "Ge", "Ge", "Ge", "Ge", "Ge", "Ge", "Ge", "Ge", "Ge", "Ge", "Ge", "Ni", "Ni", "Ni", "Ni", "Ni", "Ni", "Ni", "Ni", "Ni", "Ni", "Ni", "Ni", "Te", "Be", "Be", "Te", "Te", "Te", "Te", "Te", "Te", "Te", "Te", "Te", "Be", "Be", "Be", "Be", "Be", "Be", "Be", "Be", "Be", "Be", "Te", "Te", "Te", "Te", "Te", "Te", "Te", "Te", "Te", "Te", "Be", "Be", "Be", "Be", "Be", "Te", "Te", "Te", "Te", "Te", "Be", "Be", "Be", "Be", "Be", "Te", "Te", "Te", "Te", "Te", "Be", "Be", "Be", "Be", "Be", "Te", "Te", "Te", "Te", "Te", "Be", "Be", "Be", "Be", "Be", "Te", "Te", "Te", "Te", "Te", "Be", "Be", "Be", "Be", "Be", "Te", "Te", "Te", "Te", "Te", "Be", "Be", "Be", "Be", "Be", "Te", "Te", "Te", "Te", "Te", "Be", "Be", "Be", "Be", "Be", "Te", "Te", "Te", "Te", "Te", "Be", "Be", "Be", "Be", "Be", "Be", "Be", "Be", "Be", "Be", "Te", "Te", "Te", "Te", "Te", "Te", "Te", "Te", "Te", "Te", "Be", "Be", "Be", "Ni", "Ni", "Ni", "Ni", "Ni", "Ni", "Ni", "Ni", "Ni", "Ge", "Ge", "Ni", "Ge", "Ge", "Ge", "Ge", "Ni", "Ge", "Ge", "Ge", "Ge", "Ge", "Ge", "Ni", "Ni", "Ni", "Ni", "Ni", "Ni", "Ni", "Ni", "Ni", "Ni", "Ni", "Ni", "Ge", "Ge", "Ge", "Ge", "Ge", "Ge", "Ge", "Ge", "Ge", "Ge", "Ge", "Ge", "Ni", "Ni", "Ni", "Ni", "Ni", "Ni", "Ni", "Ni", "Ni", "Ni", "Ni", "Ni", "Ge", "Ge", "Ge", "Ge", "Ge", "Ge", "Ge", "Ge", "Ge", "Ge", "Ge", "Ge"], "cartesian_positions_angstrom": [[-0.7, 5.484, -16.337], [-7.069, 5.441, -16.394], [-2.322, 1.96, -16.32], [-13.863, 5.468, -16.145], [-10.528, 5.477, -16.206], [-17.269, 5.5, -16.119], [-8.793, 1.884, -16.214], [-18.968, 1.907, -16.122], [-3.741, 5.479, -16.207], [-5.294, 1.888, -16.207], [-15.551, 1.92, -16.014], [-12.194, 1.903, -16.042], [-19.056, 4.184, -15.348], [-8.785, 4.131, -15.437], [-5.42, 4.103, -15.336], [-15.629, 4.206, -15.148], [-2.162, 4.08, -15.145], [-12.146, 4.176, -15.168], [-0.749, 1.234, -14.487], [-6.981, 1.23, -14.526], [-13.878, 1.254, -14.252], [-3.547, 1.588, -14.329], [-10.411, 1.265, -14.29], [-17.367, 1.294, -14.223], [-7.182, 4.693, -13.88], [-8.6, 2.596, -13.725], [-19.22, 2.658, -13.622], [-13.907, 4.647, -13.603], [-4.954, 5.65, -13.657], [-10.195, 4.653, -13.616], [-17.687, 4.676, -13.56], [-15.601, 2.626, -13.532], [-12.143, 2.612, -13.54], [-5.489, 2.701, -13.497], [-2.23, 5.505, -13.27], [-1.889, 2.863, -13.086], [-19.988, 4.519, -12.211], [-17.5, 2.674, -12.201], [-10.282, 2.615, -12.145], [-3.954, 4.123, -11.979], [-15.834, 4.489, -11.906], [-12.04, 4.468, -11.925], [-8.292, 4.132, -11.825], [-6.0, 1.409, -10.147], [-1.987, 1.429, -10.168], [-17.96, 1.48, -10.059], [-13.984, 1.529, -10.006], [-10.073, 1.403, -9.992], [0.026, 5.736, -9.964], [-3.995, 5.686, -9.933], [-8.005, 5.772, -9.842], [-15.92, 0.167, -9.772], [-12.094, 5.768, -9.752], [-5.984, 2.759, -8.079], [-1.998, 2.786, -8.079], [-18.009, 2.857, -8.009], [-14.01, 2.816, -7.983], [-10.006, 2.845, -7.992], [-0.0, 4.248, -8.033], [-3.994, 4.212, -8.003], [-7.989, 4.221, -7.986], [-16.005, 4.244, -7.963], [-12.013, 4.218, -7.94], [-14.008, 1.415, -6.004], [-10.006, 1.415, -6.004], [-6.004, 1.415, -6.004], [-2.001, 1.415, -6.004], [-18.011, 1.415, -6.004], [-12.007, 0.0, -6.004], [-8.005, 0.0, -6.004], [-4.002, 0.0, -6.004], [0.0, 0.0, -6.004], [-16.009, 0.0, -6.004], [-12.007, 4.245, -4.002], [-8.005, 4.245, -4.002], [-4.002, 4.245, -4.002], [-20.012, 4.245, -4.002], [-16.009, 4.245, -4.002], [-10.006, 2.83, -4.002], [-6.004, 2.83, -4.002], [-2.001, 2.83, -4.002], [-18.011, 2.83, -4.002], [-14.008, 2.83, -4.002], [-10.006, 1.415, -2.001], [-6.004, 1.415, -2.001], [-2.001, 1.415, -2.001], [-18.011, 1.415, -2.001], [-14.008, 1.415, -2.001], [-8.005, 0.0, -2.001], [-4.002, 0.0, -2.001], [0.0, 0.0, -2.001], [-16.009, 0.0, -2.001], [-12.007, 0.0, -2.001], [-8.005, 4.245, 0.0], [-4.002, 4.245, 0.0], [-20.012, 4.245, 0.0], [-16.009, 4.245, 0.0], [-12.007, 4.245, 0.0], [-6.004, 2.83, 0.0], [-2.001, 2.83, 0.0], [-18.011, 2.83, 0.0], [-14.008, 2.83, 0.0], [-10.006, 2.83, 0.0], [-6.004, 1.415, 2.001], [-2.001, 1.415, 2.001], [-18.011, 1.415, 2.001], [-14.008, 1.415, 2.001], [-10.006, 1.415, 2.001], [-4.002, 0.0, 2.001], [0.0, 0.0, 2.001], [-16.009, 0.0, 2.001], [-12.007, 0.0, 2.001], [-8.005, 0.0, 2.001], [-4.002, 4.245, 4.002], [-20.012, 4.245, 4.002], [-16.009, 4.245, 4.002], [-12.007, 4.245, 4.002], [-8.005, 4.245, 4.002], [-2.001, 2.83, 4.002], [-18.011, 2.83, 4.002], [-14.008, 2.83, 4.002], [-10.006, 2.83, 4.002], [-6.004, 2.83, 4.002], [-2.001, 1.415, 6.004], [-18.011, 1.415, 6.004], [-14.008, 1.415, 6.004], [-10.006, 1.415, 6.004], [-6.004, 1.415, 6.004], [0.0, 0.0, 6.004], [-16.009, 0.0, 6.004], [-12.007, 0.0, 6.004], [-8.005, 0.0, 6.004], [-4.002, 0.0, 6.004], [-4.013, 4.214, 7.952], [-20.009, 4.22, 7.965], [-8.023, 4.244, 7.976], [-15.996, 4.249, 7.997], [-12.016, 4.278, 8.028], [-1.997, 2.827, 7.985], [-6.025, 2.835, 7.998], [-17.993, 2.836, 8.001], [-10.028, 2.84, 8.041], [-14.007, 2.823, 8.062], [-8.046, 5.741, 9.866], [-4.017, 5.654, 9.879], [-12.014, 0.182, 9.924], [-15.977, 5.69, 9.965], [-20.016, 5.63, 9.932], [-2.014, 1.338, 9.943], [-18.018, 1.363, 9.979], [-6.008, 1.393, 10.003], [-9.995, 1.528, 10.124], [-14.028, 1.53, 10.168], [-0.095, 4.068, 11.806], [-3.884, 4.184, 11.819], [-7.897, 4.299, 11.898], [-16.13, 4.284, 11.987], [-11.956, 4.555, 11.988], [-2.031, 2.494, 12.041], [-6.28, 2.413, 12.203], [-17.915, 2.427, 12.132], [-10.068, 2.807, 12.493], [-13.927, 3.025, 12.629], [-13.588, 0.381, 13.379], [-7.102, 0.442, 13.452], [-3.731, 0.374, 13.534], [-1.956, 4.087, 13.559], [-5.575, 4.039, 13.567], [-18.371, 4.05, 13.541], [-16.865, 0.447, 13.523], [-9.341, 0.968, 13.874], [-12.022, 2.043, 13.844], [-7.777, 2.762, 13.984], [-5.384, 1.773, 14.345], [-1.96, 1.702, 14.289], [-15.188, 1.792, 14.292], [-18.564, 1.733, 14.324], [-11.357, 5.47, 14.512], [-9.941, 3.623, 14.684], [-13.606, 4.271, 14.802], [-0.185, 4.705, 14.949], [-3.648, 4.5, 15.179], [-16.881, 4.558, 15.216], [-6.995, 4.681, 15.263], [-0.256, 1.183, 15.941], [-3.608, 1.156, 16.059], [-6.954, 1.205, 16.104], [-13.456, 1.099, 15.906], [-11.835, 3.24, 16.01], [-16.917, 1.171, 16.059], [-1.83, 3.294, 16.08], [-18.66, 3.29, 16.116], [-5.329, 3.269, 16.203], [-10.056, 1.282, 16.137], [-15.23, 3.228, 16.13], [-8.432, 3.273, 16.374], [-5.266, 5.55, 17.219], [-8.565, 5.545, 17.231], [-11.736, 5.513, 16.93], [-15.155, 5.538, 16.997], [-18.596, 5.558, 17.165], [-1.915, 5.554, 17.15], [-3.565, 2.683, 17.812], [-6.846, 2.64, 17.978], [-10.203, 2.741, 17.854], [-13.495, 2.649, 17.644], [-16.899, 2.696, 17.793], [-0.25, 2.678, 17.815], [-3.588, 0.453, 18.903], [-6.873, 0.429, 18.951], [-10.264, 0.471, 18.807], [-13.476, 0.429, 18.567], [-16.807, 0.443, 18.775], [-0.254, 0.452, 18.849], [-5.195, 3.988, 18.973], [-8.535, 3.996, 18.97], [-11.918, 4.026, 18.731], [-15.134, 3.975, 18.733], [-18.553, 3.973, 18.874], [-1.934, 3.995, 18.882], [-5.22, 1.756, 20.037], [-8.584, 1.731, 19.949], [-11.965, 1.77, 19.774], [-15.079, 1.741, 19.803], [-18.534, 1.706, 19.866], [-1.906, 1.77, 19.96], [-3.542, 4.542, 20.664], [-6.898, 4.532, 20.679], [-10.31, 4.542, 20.498], [-13.53, 4.685, 20.399], [-16.753, 4.475, 20.479], [-0.234, 4.501, 20.558]]}}, {"contact_face": "(010)", "contact_strains_percent": [0.5, -2.5], "area_angstrom2": 90.6, "formula": "Be48Ge53Ni54Te52", "electron_barrier_eV": 1.69, "hole_barrier_eV": 0.72, "interface_energy_J_per_m2": 1.42, "rough_electron_barriers_at_the_semiconductors_upper_and_lower_faces_from_the_field_in_its_middle_eV": [1.54, 1.84], "k_mesh": [6, 2, 1], "largest_force_eV_per_angstrom": 0.048, "relaxation_settled": true, "thickest_mixed_layer_angstrom": 1.0, "contact_atoms": 107, "contact_atoms_over_3.6_angstrom_from_the_semiconductors": 79, "structure_from_the_learned_potential": {"lattice_angstrom": [[0.0, 5.66, 0.0], [-16.009, 0.0, 0.0], [4.093, 1.964, 41.871]], "species": ["Ni", "Ge", "Ge", "Ge", "Ni", "Ni", "Ge", "Ge", "Ge", "Ni", "Ni", "Ni", "Ni", "Ni", "Ni", "Ge", "Ge", "Ni", "Ge", "Ni", "Ge", "Ge", "Ni", "Te", "Ge", "Te", "Te", "Te", "Te", "Te", "Te", "Te", "Be", "Be", "Be", "Be", "Be", "Be", "Be", "Be", "Te", "Te", "Te", "Te", "Te", "Te", "Te", "Te", "Be", "Be", "Be", "Be", "Te", "Te", "Te", "Te", "Be", "Be", "Be", "Be", "Te", "Te", "Te", "Te", "Be", "Be", "Be", "Be", "Te", "Te", "Te", "Te", "Be", "Be", "Be", "Be", "Te", "Te", "Te", "Te", "Be", "Be", "Be", "Be", "Te", "Te", "Te", "Te", "Be", "Be", "Be", "Be", "Te", "Te", "Te", "Te", "Be", "Be", "Be", "Be", "Te", "Te", "Te", "Te", "Be", "Be", "Be", "Be", "Be", "Be", "Te", "Te", "Be", "Be", "Te", "Te", "Te", "Be", "Te", "Te", "Be", "Te", "Be", "Be", "Ni", "Ge", "Ge", "Ge", "Ge", "Ge", "Ni", "Ni", "Ni", "Ni", "Ni", "Ni", "Ge", "Ge", "Ni", "Ge", "Ge", "Ge", "Ni", "Ge", "Ni", "Ni", "Ni", "Ni", "Ni", "Ni", "Ge", "Ge", "Ge", "Ge", "Ge", "Ge", "Ni", "Ni", "Ni", "Ni", "Ni", "Ni", "Ni", "Ni", "Ni", "Ge", "Ge", "Ge", "Ge", "Ge", "Ge", "Ni", "Ni", "Ni", "Ge", "Ge", "Ge", "Ge", "Ge", "Ge", "Ni", "Ni", "Ni", "Ni", "Ni", "Ni", "Ni", "Ni", "Ni", "Ge", "Ge", "Ge", "Ge", "Ge", "Ge", "Ni", "Ni", "Ni", "Ge", "Ge", "Ge", "Ge", "Ge", "Ge", "Ni", "Ni", "Ni"], "cartesian_positions_angstrom": [[-4.229, 5.512, -15.783], [-5.916, 3.95, -15.707], [-0.495, 3.859, -15.718], [-11.269, 3.904, -15.686], [-14.912, 5.527, -15.722], [-12.261, 0.498, -15.679], [-8.661, 2.108, -15.634], [-13.903, 2.149, -15.684], [-3.228, 2.083, -15.671], [-9.606, 5.522, -15.599], [-1.547, 0.488, -15.644], [-6.919, 0.5, -15.595], [-7.005, 2.708, -14.122], [-4.335, 3.289, -14.064], [-1.598, 2.698, -14.034], [-2.61, 4.823, -14.04], [-5.256, 1.169, -13.988], [-9.774, 3.216, -13.904], [-13.44, 5.048, -13.882], [-14.964, 3.258, -13.874], [-10.795, 1.053, -13.848], [-0.044, 0.955, -13.86], [-12.333, 2.872, -13.834], [-7.996, 4.933, -13.569], [-13.788, 1.572, -12.627], [-0.427, 4.412, -12.171], [-4.567, 4.954, -12.168], [-11.194, 4.493, -12.125], [-2.0, 1.541, -10.126], [-6.043, 1.646, -10.064], [-9.99, 1.538, -10.068], [-13.994, 1.2, -9.988], [-0.164, 5.647, -9.952], [-11.827, 5.644, -9.912], [-4.044, 0.254, -9.896], [-7.979, 0.425, -9.523], [-2.03, 2.794, -8.047], [-14.011, 2.832, -8.02], [-9.996, 2.808, -8.004], [-5.981, 2.874, -7.992], [-3.994, 4.294, -8.041], [-0.017, 4.207, -8.013], [-11.991, 4.2, -7.997], [-8.009, 4.26, -7.991], [-14.008, 1.415, -6.004], [-10.006, 1.415, -6.004], [-6.004, 1.415, -6.004], [-2.001, 1.415, -6.004], [-12.007, 0.0, -6.004], [-8.005, 0.0, -6.004], [-4.002, 0.0, -6.004], [0.0, 0.0, -6.004], [-12.007, 4.245, -4.002], [-8.005, 4.245, -4.002], [-4.002, 4.245, -4.002], [0.0, 4.245, -4.002], [-10.006, 2.83, -4.002], [-6.004, 2.83, -4.002], [-2.001, 2.83, -4.002], [-14.008, 2.83, -4.002], [-10.006, 1.415, -2.001], [-6.004, 1.415, -2.001], [-2.001, 1.415, -2.001], [-14.008, 1.415, -2.001], [-8.005, 0.0, -2.001], [-4.002, 0.0, -2.001], [0.0, 0.0, -2.001], [-12.007, 0.0, -2.001], [-8.005, 4.245, 0.0], [-4.002, 4.245, 0.0], [0.0, 4.245, 0.0], [-12.007, 4.245, 0.0], [-6.004, 2.83, 0.0], [-2.001, 2.83, 0.0], [-14.008, 2.83, 0.0], [-10.006, 2.83, 0.0], [-6.004, 1.415, 2.001], [-2.001, 1.415, 2.001], [-14.008, 1.415, 2.001], [-10.006, 1.415, 2.001], [-4.002, 0.0, 2.001], [0.0, 0.0, 2.001], [-12.007, 0.0, 2.001], [-8.005, 0.0, 2.001], [-4.002, 4.245, 4.002], [0.0, 4.245, 4.002], [-12.007, 4.245, 4.002], [-8.005, 4.245, 4.002], [-2.001, 2.83, 4.002], [-14.008, 2.83, 4.002], [-10.006, 2.83, 4.002], [-6.004, 2.83, 4.002], [-2.001, 1.415, 6.004], [-14.008, 1.415, 6.004], [-10.006, 1.415, 6.004], [-6.004, 1.415, 6.004], [0.0, 0.0, 6.004], [-12.007, 0.0, 6.004], [-8.005, 0.0, 6.004], [-4.002, 0.0, 6.004], [-8.018, 4.211, 7.943], [-3.986, 4.239, 7.998], [-12.024, 4.236, 8.009], [-16.011, 4.262, 8.056], [-5.998, 2.837, 7.977], [-10.043, 2.821, 7.977], [-14.004, 2.818, 8.023], [-1.994, 2.817, 8.061], [-8.047, 5.714, 9.829], [-3.98, 5.706, 9.934], [-6.017, 1.389, 9.941], [-10.054, 1.363, 9.935], [-15.973, 5.742, 10.034], [-11.999, 5.565, 10.055], [-13.942, 1.419, 10.061], [-2.015, 1.453, 10.157], [-8.122, 4.242, 11.707], [-6.152, 2.875, 11.818], [-4.231, 4.343, 11.939], [-15.654, 4.346, 12.025], [-9.851, 2.602, 11.987], [-11.826, 4.12, 12.123], [-13.879, 2.729, 12.167], [-2.742, 2.463, 12.346], [-13.677, 4.765, 13.888], [-9.358, 1.313, 13.874], [-14.455, 1.395, 13.956], [-3.787, 1.241, 14.004], [-1.26, 3.004, 14.011], [-6.573, 3.0, 14.045], [-5.508, 5.265, 14.14], [-8.29, 4.749, 14.158], [-2.926, 4.626, 14.168], [-10.993, 5.38, 14.159], [-0.208, 5.399, 14.195], [-0.111, 1.853, 15.682], [-12.608, 0.255, 15.68], [-9.935, 3.989, 15.654], [-8.178, 2.446, 15.688], [-15.098, 4.09, 15.721], [-7.134, 0.239, 15.72], [-1.867, 0.253, 15.759], [-5.419, 1.77, 15.766], [-4.525, 4.022, 15.806], [-10.803, 1.76, 15.788], [-2.816, 2.487, 15.918], [-13.498, 2.468, 15.881], [-8.253, 4.635, 17.412], [-13.559, 4.65, 17.507], [-2.88, 4.633, 17.535], [-11.865, 3.04, 17.471], [-1.158, 3.049, 17.5], [-6.565, 3.02, 17.46], [-9.218, 1.225, 17.463], [-14.577, 1.231, 17.517], [-3.881, 1.195, 17.548], [-10.919, 5.279, 17.454], [-0.226, 5.295, 17.456], [-5.577, 5.283, 17.527], [-10.815, 1.807, 19.211], [-0.152, 1.814, 19.261], [-5.512, 1.795, 19.232], [-13.499, 2.476, 19.222], [-2.807, 2.472, 19.229], [-8.166, 2.464, 19.208], [-12.499, 0.217, 19.22], [-1.817, 0.209, 19.244], [-7.204, 0.195, 19.204], [-9.837, 4.076, 19.187], [-15.191, 4.079, 19.232], [-4.516, 4.04, 19.242], [-8.233, 4.636, 20.955], [-13.565, 4.635, 20.953], [-2.898, 4.636, 20.97], [-11.87, 3.044, 20.946], [-1.213, 3.04, 20.997], [-6.555, 3.037, 20.959], [-9.208, 1.237, 20.954], [-14.556, 1.232, 20.972], [-3.882, 1.233, 20.963], [-10.888, 5.297, 20.946], [-0.231, 5.3, 20.998], [-5.569, 5.297, 20.959], [-10.819, 1.804, 22.687], [-0.163, 1.803, 22.748], [-5.488, 1.814, 22.701], [-13.484, 2.471, 22.677], [-2.845, 2.467, 22.715], [-8.148, 2.464, 22.701], [-12.507, 0.209, 22.682], [-1.866, 0.21, 22.733], [-7.168, 0.209, 22.697], [-9.834, 4.054, 22.679], [-15.173, 4.054, 22.709], [-4.514, 4.074, 22.712], [-8.225, 4.638, 24.429], [-13.552, 4.631, 24.435], [-2.934, 4.656, 24.498], [-11.885, 3.032, 24.425], [-1.258, 3.062, 24.452], [-6.542, 3.02, 24.474], [-9.208, 1.238, 24.434], [-14.501, 1.229, 24.431], [-3.911, 1.27, 24.495], [-10.88, 5.296, 24.393], [-0.208, 5.299, 24.433], [-5.573, 5.299, 24.451]]}, "structure_relaxed_in_r2scan": {"lattice_angstrom": [[0.0, 5.66, 0.0], [-16.009, 0.0, 0.0], [4.111, 1.969, 41.888]], "species": ["Ni", "Ge", "Ge", "Ge", "Ni", "Ni", "Ge", "Ge", "Ge", "Ni", "Ni", "Ni", "Ni", "Ni", "Ni", "Ge", "Ge", "Ni", "Ge", "Ni", "Ge", "Ge", "Ni", "Te", "Ge", "Te", "Te", "Te", "Te", "Te", "Te", "Te", "Be", "Be", "Be", "Be", "Be", "Be", "Be", "Be", "Te", "Te", "Te", "Te", "Te", "Te", "Te", "Te", "Be", "Be", "Be", "Be", "Te", "Te", "Te", "Te", "Be", "Be", "Be", "Be", "Te", "Te", "Te", "Te", "Be", "Be", "Be", "Be", "Te", "Te", "Te", "Te", "Be", "Be", "Be", "Be", "Te", "Te", "Te", "Te", "Be", "Be", "Be", "Be", "Te", "Te", "Te", "Te", "Be", "Be", "Be", "Be", "Te", "Te", "Te", "Te", "Be", "Be", "Be", "Be", "Te", "Te", "Te", "Te", "Be", "Be", "Be", "Be", "Be", "Be", "Te", "Te", "Be", "Be", "Te", "Te", "Te", "Be", "Te", "Te", "Be", "Te", "Be", "Be", "Ni", "Ge", "Ge", "Ge", "Ge", "Ge", "Ni", "Ni", "Ni", "Ni", "Ni", "Ni", "Ge", "Ge", "Ni", "Ge", "Ge", "Ge", "Ni", "Ge", "Ni", "Ni", "Ni", "Ni", "Ni", "Ni", "Ge", "Ge", "Ge", "Ge", "Ge", "Ge", "Ni", "Ni", "Ni", "Ni", "Ni", "Ni", "Ni", "Ni", "Ni", "Ge", "Ge", "Ge", "Ge", "Ge", "Ge", "Ni", "Ni", "Ni", "Ge", "Ge", "Ge", "Ge", "Ge", "Ge", "Ni", "Ni", "Ni", "Ni", "Ni", "Ni", "Ni", "Ni", "Ni", "Ge", "Ge", "Ge", "Ge", "Ge", "Ge", "Ni", "Ni", "Ni", "Ge", "Ge", "Ge", "Ge", "Ge", "Ge", "Ni", "Ni", "Ni"], "cartesian_positions_angstrom": [[-4.251, 5.51, -15.807], [-5.957, 3.961, -15.741], [-0.51, 3.847, -15.724], [-11.279, 3.887, -15.711], [-14.933, 5.53, -15.716], [-12.279, 0.49, -15.683], [-8.692, 2.074, -15.68], [-13.906, 2.15, -15.699], [-3.218, 2.082, -15.672], [-9.63, 5.518, -15.639], [-1.565, 0.479, -15.658], [-6.942, 0.49, -15.599], [-7.048, 2.708, -14.162], [-4.387, 3.307, -14.128], [-1.593, 2.709, -14.017], [-2.633, 4.795, -14.099], [-5.271, 1.183, -14.028], [-9.77, 3.182, -13.942], [-13.441, 5.027, -13.88], [-14.956, 3.223, -13.875], [-10.806, 1.033, -13.857], [-0.052, 0.946, -13.87], [-12.32, 2.864, -13.846], [-8.032, 4.928, -13.594], [-13.757, 1.57, -12.63], [-0.329, 4.405, -12.13], [-4.481, 5.003, -12.2], [-11.208, 4.433, -12.116], [-1.996, 1.53, -10.09], [-6.049, 1.638, -10.065], [-9.996, 1.519, -10.04], [-13.988, 1.242, -9.966], [-0.127, 5.661, -9.931], [-11.856, 5.649, -9.882], [-4.037, 0.269, -9.862], [-7.981, 0.414, -9.514], [-2.017, 2.806, -8.036], [-14.009, 2.842, -8.011], [-9.999, 2.812, -7.994], [-5.98, 2.871, -7.989], [-3.996, 4.287, -8.033], [-0.013, 4.214, -7.997], [-11.99, 4.2, -7.98], [-8.004, 4.25, -7.987], [-14.008, 1.415, -6.004], [-10.006, 1.415, -6.004], [-6.004, 1.415, -6.004], [-2.001, 1.415, -6.004], [-12.007, 0.0, -6.004], [-8.005, 0.0, -6.004], [-4.002, 0.0, -6.004], [0.0, 0.0, -6.004], [-12.007, 4.245, -4.002], [-8.005, 4.245, -4.002], [-4.002, 4.245, -4.002], [0.0, 4.245, -4.002], [-10.006, 2.83, -4.002], [-6.004, 2.83, -4.002], [-2.001, 2.83, -4.002], [-14.008, 2.83, -4.002], [-10.006, 1.415, -2.001], [-6.004, 1.415, -2.001], [-2.001, 1.415, -2.001], [-14.008, 1.415, -2.001], [-8.005, 0.0, -2.001], [-4.002, 0.0, -2.001], [0.0, 0.0, -2.001], [-12.007, 0.0, -2.001], [-8.005, 4.245, 0.0], [-4.002, 4.245, 0.0], [0.0, 4.245, 0.0], [-12.007, 4.245, 0.0], [-6.004, 2.83, 0.0], [-2.001, 2.83, 0.0], [-14.008, 2.83, 0.0], [-10.006, 2.83, 0.0], [-6.004, 1.415, 2.001], [-2.001, 1.415, 2.001], [-14.008, 1.415, 2.001], [-10.006, 1.415, 2.001], [-4.002, 0.0, 2.001], [0.0, 0.0, 2.001], [-12.007, 0.0, 2.001], [-8.005, 0.0, 2.001], [-4.002, 4.245, 4.002], [0.0, 4.245, 4.002], [-12.007, 4.245, 4.002], [-8.005, 4.245, 4.002], [-2.001, 2.83, 4.002], [-14.008, 2.83, 4.002], [-10.006, 2.83, 4.002], [-6.004, 2.83, 4.002], [-2.001, 1.415, 6.004], [-14.008, 1.415, 6.004], [-10.006, 1.415, 6.004], [-6.004, 1.415, 6.004], [0.0, 0.0, 6.004], [-12.007, 0.0, 6.004], [-8.005, 0.0, 6.004], [-4.002, 0.0, 6.004], [-8.021, 4.211, 7.937], [-3.994, 4.241, 8.004], [-12.028, 4.233, 8.006], [-16.015, 4.264, 8.054], [-6.004, 2.836, 7.982], [-10.044, 2.826, 7.978], [-14.006, 2.821, 8.024], [-2.002, 2.826, 8.06], [-8.06, 5.7, 9.833], [-3.996, 5.706, 9.944], [-6.031, 1.381, 9.937], [-10.062, 1.362, 9.924], [-15.993, 5.752, 10.027], [-11.998, 5.563, 10.053], [-13.948, 1.408, 10.06], [-2.032, 1.466, 10.159], [-8.142, 4.217, 11.693], [-6.187, 2.847, 11.83], [-4.26, 4.326, 11.952], [-15.684, 4.311, 11.998], [-9.87, 2.578, 12.0], [-11.832, 4.103, 12.118], [-13.888, 2.726, 12.137], [-2.751, 2.467, 12.373], [-13.668, 4.786, 13.878], [-9.331, 1.282, 13.903], [-14.467, 1.411, 13.959], [-3.764, 1.219, 14.002], [-1.22, 3.026, 14.066], [-6.604, 2.982, 14.042], [-5.486, 5.265, 14.127], [-8.282, 4.746, 14.14], [-2.885, 4.626, 14.113], [-11.021, 5.362, 14.159], [-0.191, 5.404, 14.15], [-0.106, 1.835, 15.689], [-12.622, 0.291, 15.683], [-9.912, 4.009, 15.663], [-8.183, 2.45, 15.711], [-15.106, 4.121, 15.741], [-7.141, 0.248, 15.712], [-1.857, 0.253, 15.74], [-5.396, 1.768, 15.744], [-4.513, 4.021, 15.79], [-10.811, 1.774, 15.777], [-2.807, 2.491, 15.912], [-13.508, 2.487, 15.884], [-8.241, 4.634, 17.433], [-13.549, 4.659, 17.506], [-2.873, 4.634, 17.518], [-11.853, 3.057, 17.461], [-1.148, 3.058, 17.494], [-6.542, 3.027, 17.444], [-9.216, 1.214, 17.45], [-14.559, 1.236, 17.526], [-3.864, 1.192, 17.546], [-10.915, 5.283, 17.449], [-0.224, 5.312, 17.486], [-5.567, 5.287, 17.52], [-10.81, 1.813, 19.199], [-0.154, 1.816, 19.262], [-5.506, 1.798, 19.231], [-13.494, 2.487, 19.234], [-2.803, 2.473, 19.234], [-8.158, 2.464, 19.196], [-12.487, 0.225, 19.219], [-1.827, 0.212, 19.251], [-7.195, 0.204, 19.201], [-9.843, 4.07, 19.185], [-15.195, 4.078, 19.238], [-4.506, 4.045, 19.23], [-8.226, 4.636, 20.945], [-13.554, 4.64, 20.946], [-2.888, 4.636, 20.981], [-11.854, 3.049, 20.942], [-1.203, 3.041, 21.008], [-6.551, 3.038, 20.956], [-9.2, 1.239, 20.945], [-14.551, 1.233, 20.974], [-3.876, 1.23, 20.96], [-10.881, 5.3, 20.957], [-0.226, 5.301, 21.013], [-5.562, 5.296, 20.959], [-10.81, 1.811, 22.698], [-0.157, 1.808, 22.773], [-5.494, 1.814, 22.701], [-13.476, 2.476, 22.671], [-2.846, 2.469, 22.712], [-8.145, 2.46, 22.7], [-12.505, 0.217, 22.688], [-1.861, 0.217, 22.742], [-7.176, 0.214, 22.69], [-9.828, 4.052, 22.679], [-15.167, 4.062, 22.72], [-4.524, 4.065, 22.709], [-8.224, 4.641, 24.419], [-13.544, 4.632, 24.435], [-2.934, 4.65, 24.489], [-11.867, 3.043, 24.437], [-1.249, 3.08, 24.451], [-6.54, 3.033, 24.47], [-9.194, 1.24, 24.443], [-14.478, 1.23, 24.434], [-3.904, 1.269, 24.489], [-10.868, 5.302, 24.404], [-0.197, 5.309, 24.464], [-5.568, 5.308, 24.438]]}}, {"contact_face": "(100)", "contact_strains_percent": [-0.5, -5.3], "area_angstrom2": 113.3, "formula": "Be60Ge60Ni72Te65", "electron_barrier_eV": 1.75, "hole_barrier_eV": 0.66, "interface_energy_J_per_m2": 1.47, "k_mesh": [4, 2, 1], "largest_force_eV_per_angstrom": 0.076, "relaxation_settled": true, "thickest_mixed_layer_angstrom": 0.0, "contact_atoms": 132, "contact_atoms_over_3.6_angstrom_from_the_semiconductors": 89, "structure_from_the_learned_potential": {"lattice_angstrom": [[-8.005, 5.66, 0.0], [-4.002, -11.32, 0.0], [-2.443, -0.696, 41.052]], "species": ["Ni", "Ni", "Ni", "Ni", "Ni", "Ni", "Ni", "Ni", "Ni", "Ni", "Ni", "Ni", "Ge", "Ge", "Ge", "Ge", "Ge", "Ge", "Ge", "Ge", "Ge", "Ge", "Ge", "Ge", "Ni", "Ni", "Ni", "Ni", "Ni", "Ni", "Ni", "Ni", "Ni", "Ni", "Ni", "Ni", "Be", "Be", "Te", "Te", "Te", "Te", "Te", "Te", "Te", "Te", "Be", "Te", "Te", "Be", "Be", "Be", "Be", "Be", "Be", "Be", "Be", "Be", "Te", "Te", "Te", "Te", "Te", "Te", "Te", "Te", "Te", "Te", "Be", "Be", "Be", "Be", "Be", "Te", "Te", "Te", "Te", "Te", "Be", "Be", "Be", "Be", "Be", "Te", "Te", "Te", "Te", "Te", "Be", "Be", "Be", "Be", "Be", "Te", "Te", "Te", "Te", "Te", "Be", "Be", "Be", "Be", "Be", "Te", "Te", "Te", "Te", "Te", "Be", "Be", "Be", "Be", "Be", "Te", "Te", "Te", "Te", "Te", "Be", "Be", "Be", "Be", "Be", "Te", "Te", "Te", "Te", "Te", "Be", "Be", "Be", "Be", "Be", "Te", "Te", "Te", "Te", "Te", "Be", "Be", "Be", "Be", "Be", "Be", "Be", "Be", "Te", "Te", "Be", "Be", "Te", "Te", "Te", "Te", "Te", "Be", "Te", "Be", "Be", "Te", "Te", "Ni", "Ni", "Ni", "Ni", "Ni", "Ni", "Ni", "Ni", "Ni", "Ni", "Ni", "Ni", "Ge", "Ge", "Ge", "Ge", "Ge", "Ge", "Ge", "Ge", "Ge", "Ge", "Ge", "Ge", "Ni", "Ni", "Ni", "Ni", "Ni", "Ni", "Ni", "Ni", "Ni", "Ni", "Ni", "Ni", "Ge", "Ge", "Ge", "Ge", "Ge", "Ge", "Ge", "Ge", "Ge", "Ge", "Ge", "Ge", "Ni", "Ni", "Ni", "Ni", "Ni", "Ni", "Ni", "Ni", "Ni", "Ni", "Ni", "Ni", "Ge", "Ge", "Ge", "Ge", "Ge", "Ge", "Ge", "Ge", "Ge", "Ge", "Ge", "Ge", "Ni", "Ni", "Ni", "Ni", "Ni", "Ni", "Ni", "Ni", "Ni", "Ni", "Ni", "Ni", "Ge", "Ge", "Ge", "Ge", "Ge", "Ge", "Ge", "Ge", "Ge", "Ge", "Ge", "Ge"], "cartesian_positions_angstrom": [[-3.174, -8.219, -16.398], [-5.105, 0.27, -16.37], [-7.776, 2.184, -16.364], [-2.518, -1.693, -16.354], [-5.641, -9.11, -16.367], [-5.842, -6.342, -16.326], [-8.415, -4.503, -16.29], [-7.824, -0.511, -16.285], [-11.102, -5.232, -16.3], [-2.327, -4.388, -16.288], [-8.338, -7.198, -16.232], [-5.091, -2.413, -16.221], [-8.404, 4.225, -15.4], [-3.719, -6.187, -15.383], [-2.984, 0.376, -15.354], [-5.639, 2.298, -15.316], [-6.278, -4.275, -15.209], [-9.196, -2.566, -15.16], [-6.12, -0.79, -14.567], [-6.514, -7.793, -14.557], [-9.398, -5.75, -14.523], [-3.385, -2.968, -14.536], [-8.622, 1.098, -14.441], [-3.701, -9.256, -14.365], [-8.293, -1.045, -13.782], [-11.575, -5.773, -13.765], [-7.253, 2.885, -13.757], [-5.856, -9.857, -13.716], [-2.053, -1.103, -13.714], [-5.345, -5.864, -13.698], [-4.606, 0.928, -13.664], [-7.989, -4.022, -13.659], [-2.76, -5.035, -13.69], [-4.702, 3.48, -13.57], [-5.557, -2.806, -13.52], [-9.993, -2.878, -12.721], [-3.368, 2.239, -12.338], [-5.835, 2.184, -12.221], [-7.463, -6.134, -12.229], [-4.106, -1.056, -12.221], [-3.611, -6.745, -12.1], [-8.33, 4.115, -11.911], [-7.557, -2.284, -11.877], [-2.108, 1.529, -10.23], [-10.052, -4.186, -10.199], [-1.968, -4.18, -10.068], [-0.024, 0.079, -10.068], [-6.009, 1.386, -9.947], [-5.844, -4.243, -9.851], [-4.001, -0.002, -9.919], [-7.945, -5.438, -9.871], [-3.872, -5.641, -9.861], [-8.067, 0.218, -9.606], [-10.038, -2.91, -8.074], [-6.042, -8.479, -8.056], [-1.963, -2.855, -8.025], [-6.029, 2.895, -7.983], [-5.943, -2.822, -7.956], [-8.025, -7.056, -8.044], [-8.024, 4.313, -8.034], [-3.956, -1.419, -7.983], [-3.996, -7.141, -7.983], [-8.011, -1.486, -7.971], [-6.004, -4.245, -6.004], [-6.004, 1.415, -6.004], [-2.001, -4.245, -6.004], [-6.004, -9.905, -6.004], [-10.006, -4.245, -6.004], [-4.002, 0.0, -6.004], [-8.005, -5.66, -6.004], [0.0, 0.0, -6.004], [-4.002, -5.66, -6.004], [-8.005, 0.0, -6.004], [-4.002, -1.415, -4.002], [-8.005, -7.075, -4.002], [-8.005, 4.245, -4.002], [-4.002, -7.075, -4.002], [-8.005, -1.415, -4.002], [-6.004, -8.49, -4.002], [-6.004, -2.83, -4.002], [-10.006, -2.83, -4.002], [-2.001, -2.83, -4.002], [-6.004, 2.83, -4.002], [-6.004, -9.905, -2.001], [-6.004, -4.245, -2.001], [-10.006, -4.245, -2.001], [-2.001, -4.245, -2.001], [-6.004, 1.415, -2.001], [-4.002, -5.66, -2.001], [-4.002, 0.0, -2.001], [-8.005, 0.0, -2.001], [-4.002, -11.32, -2.001], [-8.005, -5.66, -2.001], [-4.002, -7.075, 0.0], [-4.002, -1.415, 0.0], [-8.005, -1.415, 0.0], [-8.005, 4.245, 0.0], [-8.005, -7.075, 0.0], [-2.001, -2.83, 0.0], [-6.004, -8.49, 0.0], [-6.004, 2.83, 0.0], [-10.006, -2.83, 0.0], [-6.004, -2.83, 0.0], [-2.001, -4.245, 2.001], [-6.004, -9.905, 2.001], [-6.004, 1.415, 2.001], [-10.006, -4.245, 2.001], [-6.004, -4.245, 2.001], [-4.002, -11.32, 2.001], [-4.002, -5.66, 2.001], [-8.005, -5.66, 2.001], [-8.005, 0.0, 2.001], [-4.002, 0.0, 2.001], [-8.005, 4.245, 4.002], [-4.002, -7.075, 4.002], [-8.005, -7.075, 4.002], [-8.005, -1.415, 4.002], [-4.002, -1.415, 4.002], [-10.006, -2.83, 4.002], [-2.001, -2.83, 4.002], [-6.004, -2.83, 4.002], [-6.004, 2.83, 4.002], [-6.004, -8.49, 4.002], [-10.006, -4.245, 6.004], [-2.001, -4.245, 6.004], [-6.004, -4.245, 6.004], [-6.004, 1.415, 6.004], [-6.004, -9.905, 6.004], [-8.005, 0.0, 6.004], [-4.002, -11.32, 6.004], [-4.002, 0.0, 6.004], [-8.005, -5.66, 6.004], [-4.002, -5.66, 6.004], [-8.022, -7.1, 7.926], [-8.018, 4.191, 8.008], [-3.995, -7.055, 8.011], [-8.022, -1.387, 8.012], [-3.98, -1.437, 8.033], [-6.005, -2.764, 7.971], [-5.99, -8.447, 7.963], [-10.018, -2.827, 7.989], [-6.029, 2.796, 8.025], [-2.004, -2.926, 8.149], [-8.079, -5.427, 9.684], [-7.893, 5.71, 9.891], [-3.99, 0.096, 9.905], [-1.948, 1.404, 9.906], [-5.961, -4.207, 9.933], [-3.984, -5.656, 9.999], [-8.088, -0.025, 10.052], [-10.038, -4.122, 9.997], [-6.058, 1.379, 10.068], [-2.028, -4.247, 10.341], [-7.95, -6.974, 11.482], [-8.311, -1.745, 11.99], [-6.732, -8.922, 11.972], [-7.941, 4.511, 12.08], [-5.531, 2.697, 12.116], [-5.94, -3.467, 12.224], [-4.223, -6.799, 12.344], [-3.744, -0.52, 12.346], [-2.299, -4.244, 13.637], [-4.11, 1.608, 13.7], [-4.928, -2.261, 13.76], [-5.542, -8.73, 13.763], [-10.106, -1.275, 13.774], [-10.942, -5.232, 13.781], [-1.586, -0.3, 13.776], [-4.988, -4.87, 13.787], [-8.252, -7.115, 13.894], [-7.357, -3.133, 13.867], [-6.699, 3.344, 13.877], [-7.561, -0.446, 13.911], [-8.742, -4.936, 14.537], [-8.16, 1.651, 14.57], [-2.759, -2.231, 14.654], [-3.386, -8.802, 14.654], [-6.16, -6.736, 14.745], [-5.465, -0.19, 14.756], [-3.155, -5.456, 15.342], [-2.416, 1.21, 15.374], [-7.862, 4.868, 15.427], [-5.763, -3.536, 15.502], [-5.127, 2.908, 15.509], [-8.508, -1.728, 15.496], [-10.462, -4.618, 16.386], [-5.132, -8.314, 16.401], [-4.46, -1.734, 16.423], [-7.892, -6.436, 16.434], [-1.8, -3.645, 16.422], [-7.235, 0.18, 16.436], [-1.961, -0.886, 16.441], [-10.631, -1.835, 16.456], [-7.91, -3.758, 16.473], [-7.292, 2.847, 16.473], [-4.472, 0.931, 16.528], [-5.195, -5.605, 16.526], [-9.969, -6.629, 17.505], [-6.588, -1.858, 17.516], [-7.237, -8.47, 17.518], [-3.891, -3.765, 17.529], [-4.586, -10.368, 17.478], [-9.315, -0.002, 17.512], [-9.623, -3.321, 18.122], [-6.272, 1.407, 18.146], [-6.949, -5.192, 18.153], [-3.584, -0.509, 18.202], [-4.27, -7.088, 18.181], [-0.952, -2.364, 18.151], [-10.913, -5.149, 19.182], [-7.593, -0.421, 19.188], [-8.246, -7.018, 19.182], [-4.896, -2.321, 19.207], [-5.546, -8.927, 19.196], [-2.226, -4.215, 19.228], [-7.516, -3.147, 19.219], [-4.163, 1.556, 19.227], [-4.838, -5.044, 19.238], [-1.469, -0.332, 19.228], [-10.162, -1.291, 19.244], [-6.848, 3.442, 19.239], [-8.807, -4.977, 20.254], [-5.483, -0.282, 20.254], [-6.143, -6.887, 20.264], [-2.783, -2.18, 20.277], [-3.44, -8.784, 20.274], [-8.125, 1.61, 20.274], [-8.46, -1.691, 20.927], [-5.125, 3.038, 20.906], [-5.83, -3.589, 20.917], [-2.454, 1.12, 20.909], [-3.137, -5.49, 20.94], [-7.777, 4.917, 20.93], [-10.472, -4.578, 21.984], [-7.167, 0.146, 21.962], [-7.854, -6.419, 21.956], [-4.518, -1.767, 21.93], [-5.165, -8.37, 21.927], [-1.808, -3.633, 21.971], [-7.938, -3.72, 22.014], [-4.571, 0.993, 21.95], [-5.26, -5.617, 21.99], [-1.876, -0.911, 21.983], [-10.55, -1.871, 22.011], [-7.217, 2.875, 21.993], [-9.947, -6.624, 23.047], [-6.63, -1.916, 23.028], [-7.294, -8.468, 22.976], [-3.936, -3.804, 23.018], [-4.576, -10.394, 23.034], [-9.281, -0.017, 23.04], [-9.646, -3.291, 23.763], [-6.217, 1.426, 23.669], [-6.935, -5.143, 23.705], [-3.601, -0.493, 23.618], [-4.285, -7.111, 23.648], [-0.882, -2.322, 23.682]]}, "structure_relaxed_in_r2scan": {"lattice_angstrom": [[-8.005, 5.66, 0.0], [-4.002, -11.32, 0.0], [-2.443, -0.684, 41.081]], "species": ["Ni", "Ni", "Ni", "Ni", "Ni", "Ni", "Ni", "Ni", "Ni", "Ni", "Ni", "Ni", "Ge", "Ge", "Ge", "Ge", "Ge", "Ge", "Ge", "Ge", "Ge", "Ge", "Ge", "Ge", "Ni", "Ni", "Ni", "Ni", "Ni", "Ni", "Ni", "Ni", "Ni", "Ni", "Ni", "Ni", "Be", "Be", "Te", "Te", "Te", "Te", "Te", "Te", "Te", "Te", "Be", "Te", "Te", "Be", "Be", "Be", "Be", "Be", "Be", "Be", "Be", "Be", "Te", "Te", "Te", "Te", "Te", "Te", "Te", "Te", "Te", "Te", "Be", "Be", "Be", "Be", "Be", "Te", "Te", "Te", "Te", "Te", "Be", "Be", "Be", "Be", "Be", "Te", "Te", "Te", "Te", "Te", "Be", "Be", "Be", "Be", "Be", "Te", "Te", "Te", "Te", "Te", "Be", "Be", "Be", "Be", "Be", "Te", "Te", "Te", "Te", "Te", "Be", "Be", "Be", "Be", "Be", "Te", "Te", "Te", "Te", "Te", "Be", "Be", "Be", "Be", "Be", "Te", "Te", "Te", "Te", "Te", "Be", "Be", "Be", "Be", "Be", "Te", "Te", "Te", "Te", "Te", "Be", "Be", "Be", "Be", "Be", "Be", "Be", "Be", "Te", "Te", "Be", "Be", "Te", "Te", "Te", "Te", "Te", "Be", "Te", "Be", "Be", "Te", "Te", "Ni", "Ni", "Ni", "Ni", "Ni", "Ni", "Ni", "Ni", "Ni", "Ni", "Ni", "Ni", "Ge", "Ge", "Ge", "Ge", "Ge", "Ge", "Ge", "Ge", "Ge", "Ge", "Ge", "Ge", "Ni", "Ni", "Ni", "Ni", "Ni", "Ni", "Ni", "Ni", "Ni", "Ni", "Ni", "Ni", "Ge", "Ge", "Ge", "Ge", "Ge", "Ge", "Ge", "Ge", "Ge", "Ge", "Ge", "Ge", "Ni", "Ni", "Ni", "Ni", "Ni", "Ni", "Ni", "Ni", "Ni", "Ni", "Ni", "Ni", "Ge", "Ge", "Ge", "Ge", "Ge", "Ge", "Ge", "Ge", "Ge", "Ge", "Ge", "Ge", "Ni", "Ni", "Ni", "Ni", "Ni", "Ni", "Ni", "Ni", "Ni", "Ni", "Ni", "Ni", "Ge", "Ge", "Ge", "Ge", "Ge", "Ge", "Ge", "Ge", "Ge", "Ge", "Ge", "Ge"], "cartesian_positions_angstrom": [[-3.17, -8.248, -16.438], [-5.138, 0.239, -16.341], [-7.776, 2.16, -16.365], [-2.519, -1.697, -16.355], [-5.633, -9.106, -16.379], [-5.843, -6.343, -16.336], [-8.407, -4.539, -16.288], [-7.818, -0.53, -16.294], [-11.103, -5.254, -16.313], [-2.333, -4.386, -16.288], [-8.322, -7.218, -16.234], [-5.083, -2.419, -16.204], [-8.413, 4.215, -15.383], [-3.705, -6.213, -15.4], [-2.984, 0.393, -15.356], [-5.619, 2.285, -15.332], [-6.278, -4.286, -15.191], [-9.174, -2.57, -15.178], [-6.196, -0.789, -14.495], [-6.493, -7.808, -14.553], [-9.418, -5.789, -14.512], [-3.35, -2.96, -14.516], [-8.619, 1.152, -14.398], [-3.698, -9.252, -14.403], [-8.433, -0.996, -13.758], [-11.597, -5.767, -13.766], [-7.202, 2.891, -13.75], [-5.821, -9.863, -13.725], [-2.09, -1.054, -13.7], [-5.332, -5.904, -13.703], [-4.608, 0.886, -13.666], [-8.022, -4.064, -13.672], [-2.754, -5.057, -13.715], [-4.678, 3.452, -13.598], [-5.515, -2.825, -13.541], [-9.992, -2.886, -12.728], [-3.359, 2.222, -12.377], [-5.796, 2.126, -12.246], [-7.477, -6.151, -12.236], [-4.136, -1.079, -12.205], [-3.583, -6.713, -12.087], [-8.358, 4.1, -11.932], [-7.521, -2.294, -11.953], [-2.102, 1.513, -10.23], [-10.049, -4.181, -10.187], [-1.976, -4.16, -10.015], [-0.028, 0.075, -10.073], [-6.014, 1.397, -9.949], [-5.843, -4.241, -9.836], [-4.01, 0.01, -9.906], [-7.937, -5.445, -9.879], [-3.874, -5.62, -9.853], [-8.07, 0.235, -9.596], [-10.037, -2.9, -8.065], [-6.035, -8.479, -8.056], [-1.962, -2.835, -7.996], [-6.026, 2.897, -7.981], [-5.947, -2.817, -7.949], [-8.023, -7.054, -8.044], [-8.019, 4.315, -8.031], [-3.961, -1.414, -7.976], [-3.991, -7.136, -7.986], [-8.011, -1.48, -7.974], [-6.004, -4.245, -6.004], [-6.004, 1.415, -6.004], [-2.001, -4.245, -6.004], [-6.004, -9.905, -6.004], [-10.006, -4.245, -6.004], [-4.002, 0.0, -6.004], [-8.005, -5.66, -6.004], [0.0, 0.0, -6.004], [-4.002, -5.66, -6.004], [-8.005, 0.0, -6.004], [-4.002, -1.415, -4.002], [-8.005, -7.075, -4.002], [-8.005, 4.245, -4.002], [-4.002, -7.075, -4.002], [-8.005, -1.415, -4.002], [-6.004, -8.49, -4.002], [-6.004, -2.83, -4.002], [-10.006, -2.83, -4.002], [-2.001, -2.83, -4.002], [-6.004, 2.83, -4.002], [-6.004, -9.905, -2.001], [-6.004, -4.245, -2.001], [-10.006, -4.245, -2.001], [-2.001, -4.245, -2.001], [-6.004, 1.415, -2.001], [-4.002, -5.66, -2.001], [-4.002, 0.0, -2.001], [-8.005, 0.0, -2.001], [-4.002, -11.32, -2.001], [-8.005, -5.66, -2.001], [-4.002, -7.075, 0.0], [-4.002, -1.415, 0.0], [-8.005, -1.415, 0.0], [-8.005, 4.245, 0.0], [-8.005, -7.075, 0.0], [-2.001, -2.83, 0.0], [-6.004, -8.49, 0.0], [-6.004, 2.83, 0.0], [-10.006, -2.83, 0.0], [-6.004, -2.83, 0.0], [-2.001, -4.245, 2.001], [-6.004, -9.905, 2.001], [-6.004, 1.415, 2.001], [-10.006, -4.245, 2.001], [-6.004, -4.245, 2.001], [-4.002, -11.32, 2.001], [-4.002, -5.66, 2.001], [-8.005, -5.66, 2.001], [-8.005, 0.0, 2.001], [-4.002, 0.0, 2.001], [-8.005, 4.245, 4.002], [-4.002, -7.075, 4.002], [-8.005, -7.075, 4.002], [-8.005, -1.415, 4.002], [-4.002, -1.415, 4.002], [-10.006, -2.83, 4.002], [-2.001, -2.83, 4.002], [-6.004, -2.83, 4.002], [-6.004, 2.83, 4.002], [-6.004, -8.49, 4.002], [-10.006, -4.245, 6.004], [-2.001, -4.245, 6.004], [-6.004, -4.245, 6.004], [-6.004, 1.415, 6.004], [-6.004, -9.905, 6.004], [-8.005, 0.0, 6.004], [-4.002, -11.32, 6.004], [-4.002, 0.0, 6.004], [-8.005, -5.66, 6.004], [-4.002, -5.66, 6.004], [-8.025, -7.094, 7.919], [-8.022, 4.196, 8.015], [-3.996, -7.059, 8.004], [-8.026, -1.397, 8.009], [-3.975, -1.439, 8.021], [-6.002, -2.758, 7.962], [-5.994, -8.449, 7.965], [-10.021, -2.832, 7.985], [-6.032, 2.8, 8.022], [-2.0, -2.926, 8.132], [-8.076, -5.429, 9.682], [-7.918, 5.714, 9.898], [-3.995, 0.097, 9.881], [-1.958, 1.411, 9.916], [-5.972, -4.192, 9.922], [-3.994, -5.624, 9.961], [-8.099, -0.028, 10.04], [-10.044, -4.133, 9.988], [-6.067, 1.37, 10.054], [-2.032, -4.245, 10.312], [-7.943, -6.965, 11.47], [-8.396, -1.774, 12.018], [-6.72, -8.9, 12.0], [-7.94, 4.503, 12.099], [-5.461, 2.631, 12.108], [-5.838, -3.535, 12.23], [-4.269, -6.8, 12.335], [-3.764, -0.517, 12.347], [-2.266, -4.273, 13.651], [-4.137, 1.592, 13.709], [-4.926, -2.259, 13.772], [-5.509, -8.724, 13.783], [-10.16, -1.238, 13.769], [-10.909, -5.255, 13.768], [-1.6, -0.325, 13.77], [-4.966, -4.884, 13.81], [-8.288, -7.096, 13.874], [-7.314, -3.132, 13.835], [-6.674, 3.314, 13.863], [-7.601, -0.435, 13.889], [-8.715, -4.912, 14.502], [-8.148, 1.663, 14.571], [-2.766, -2.243, 14.643], [-3.353, -8.82, 14.633], [-6.188, -6.731, 14.708], [-5.492, -0.191, 14.73], [-3.159, -5.45, 15.367], [-2.426, 1.213, 15.358], [-7.847, 4.855, 15.401], [-5.752, -3.531, 15.509], [-5.111, 2.918, 15.508], [-8.505, -1.743, 15.466], [-10.445, -4.625, 16.391], [-5.124, -8.315, 16.392], [-4.459, -1.728, 16.419], [-7.892, -6.425, 16.431], [-1.798, -3.633, 16.411], [-7.235, 0.177, 16.434], [-1.951, -0.889, 16.431], [-10.616, -1.859, 16.455], [-7.904, -3.774, 16.465], [-7.291, 2.833, 16.475], [-4.491, 0.919, 16.515], [-5.23, -5.606, 16.517], [-9.972, -6.633, 17.496], [-6.594, -1.856, 17.503], [-7.234, -8.467, 17.498], [-3.878, -3.766, 17.518], [-4.576, -10.371, 17.456], [-9.323, 0.006, 17.493], [-9.612, -3.314, 18.124], [-6.266, 1.409, 18.146], [-6.951, -5.188, 18.164], [-3.577, -0.504, 18.191], [-4.265, -7.085, 18.168], [-0.953, -2.364, 18.149], [-10.926, -5.142, 19.2], [-7.609, -0.425, 19.196], [-8.246, -7.028, 19.189], [-4.899, -2.325, 19.208], [-5.54, -8.936, 19.197], [-2.217, -4.222, 19.258], [-7.507, -3.13, 19.24], [-4.138, 1.565, 19.235], [-4.824, -5.034, 19.236], [-1.461, -0.317, 19.235], [-10.157, -1.273, 19.254], [-6.84, 3.459, 19.253], [-8.806, -4.98, 20.253], [-5.485, -0.278, 20.234], [-6.133, -6.883, 20.26], [-2.781, -2.169, 20.272], [-3.437, -8.762, 20.277], [-8.114, 1.61, 20.278], [-8.46, -1.683, 20.957], [-5.118, 3.047, 20.924], [-5.814, -3.582, 20.933], [-2.442, 1.128, 20.928], [-3.14, -5.483, 20.968], [-7.778, 4.921, 20.956], [-10.464, -4.56, 21.99], [-7.149, 0.148, 21.978], [-7.842, -6.407, 21.968], [-4.518, -1.747, 21.934], [-5.153, -8.352, 21.952], [-1.801, -3.618, 21.981], [-7.925, -3.731, 22.011], [-4.574, 0.987, 21.935], [-5.266, -5.618, 22.003], [-1.889, -0.912, 22.001], [-10.561, -1.87, 22.041], [-7.215, 2.869, 22.001], [-9.941, -6.624, 23.065], [-6.635, -1.918, 23.063], [-7.298, -8.471, 22.987], [-3.936, -3.79, 23.044], [-4.568, -10.397, 23.055], [-9.269, -0.012, 23.061], [-9.627, -3.297, 23.796], [-6.207, 1.414, 23.699], [-6.939, -5.131, 23.74], [-3.612, -0.482, 23.649], [-4.288, -7.095, 23.697], [-0.88, -2.324, 23.713]]}}, {"contact_face": "(010)", "contact_strains_percent": [6.6, 3.4], "area_angstrom2": 68.0, "formula": "Be36Ge31Ni33Te39", "electron_barrier_eV": 1.89, "hole_barrier_eV": 0.52, "interface_energy_J_per_m2": 1.3, "k_mesh": [6, 2, 1], "largest_force_eV_per_angstrom": 0.047, "relaxation_settled": true, "thickest_mixed_layer_angstrom": 0.0, "contact_atoms": 64, "contact_atoms_over_3.6_angstrom_from_the_semiconductors": 44, "structure_from_the_learned_potential": {"lattice_angstrom": [[0.0, 5.66, 0.0], [-12.007, 0.0, 0.0], [0.859, -0.335, 38.906]], "species": ["Ge", "Ge", "Ge", "Ge", "Ni", "Ni", "Ni", "Ni", "Ni", "Ni", "Ni", "Ge", "Ni", "Ge", "Ge", "Ge", "Ni", "Ni", "Ge", "Ni", "Ge", "Ge", "Ni", "Te", "Be", "Be", "Te", "Te", "Te", "Te", "Te", "Be", "Be", "Be", "Be", "Be", "Be", "Te", "Te", "Te", "Te", "Te", "Te", "Be", "Be", "Be", "Te", "Te", "Te", "Be", "Be", "Be", "Te", "Te", "Te", "Be", "Be", "Be", "Te", "Te", "Te", "Be", "Be", "Be", "Te", "Te", "Te", "Be", "Be", "Be", "Te", "Te", "Te", "Be", "Be", "Be", "Te", "Te", "Te", "Be", "Be", "Be", "Te", "Te", "Te", "Be", "Be", "Be", "Be", "Be", "Be", "Te", "Te", "Te", "Te", "Te", "Be", "Te", "Ni", "Ge", "Ge", "Ni", "Ge", "Ni", "Ni", "Ni", "Ge", "Ge", "Ni", "Ge", "Ni", "Ni", "Ge", "Ge", "Ni", "Ni", "Ni", "Ni", "Ni", "Ge", "Ge", "Ge", "Ge", "Ge", "Ge", "Ge", "Ge", "Ni", "Ni", "Ni", "Ni", "Ni", "Ni", "Ni", "Ni", "Ge", "Ge", "Ge", "Ge"], "cartesian_positions_angstrom": [[-10.843, 1.611, -17.036], [-4.78, 1.634, -17.013], [-2.649, 4.442, -17.016], [-8.612, 4.411, -16.875], [-6.345, 5.522, -17.027], [-1.058, 2.715, -17.004], [-0.391, 5.496, -16.893], [-7.05, 2.646, -16.866], [-9.33, 2.586, -15.533], [-10.076, 5.647, -15.508], [-4.073, 5.602, -15.478], [-11.462, 3.75, -15.4], [-3.364, 2.723, -15.386], [-5.636, 3.865, -15.38], [-1.772, 1.045, -15.326], [-7.77, 0.807, -15.242], [-0.288, 5.502, -14.054], [-7.042, 2.651, -14.0], [-2.54, 4.463, -13.962], [-0.967, 2.743, -13.907], [-4.882, 1.695, -13.865], [-10.725, 1.57, -13.809], [-6.206, 5.472, -13.732], [-7.953, 4.241, -12.159], [-9.96, 2.797, -12.037], [-5.914, 2.817, -11.989], [-4.307, 4.648, -11.981], [-11.915, 4.203, -11.952], [-2.003, 1.522, -10.113], [-9.988, 1.371, -10.042], [-6.005, 1.469, -9.961], [-7.961, 5.657, -10.003], [-0.12, 5.699, -9.954], [-3.942, 5.812, -9.87], [-1.992, 2.789, -8.05], [-10.007, 2.815, -8.024], [-6.005, 2.875, -7.968], [-8.011, 4.249, -8.015], [0.002, 4.234, -7.999], [-3.987, 4.247, -7.992], [-2.001, 1.415, -6.004], [-10.006, 1.415, -6.004], [-6.004, 1.415, -6.004], [0.0, 0.0, -6.004], [-8.005, 0.0, -6.004], [-4.002, 0.0, -6.004], [0.0, 4.245, -4.002], [-8.005, 4.245, -4.002], [-4.002, 4.245, -4.002], [-10.006, 2.83, -4.002], [-6.004, 2.83, -4.002], [-2.001, 2.83, -4.002], [-10.006, 1.415, -2.001], [-6.004, 1.415, -2.001], [-2.001, 1.415, -2.001], [-8.005, 0.0, -2.001], [-4.002, 0.0, -2.001], [0.0, 0.0, -2.001], [-8.005, 4.245, 0.0], [-4.002, 4.245, 0.0], [0.0, 4.245, 0.0], [-6.004, 2.83, 0.0], [-2.001, 2.83, 0.0], [-10.006, 2.83, 0.0], [-6.004, 1.415, 2.001], [-2.001, 1.415, 2.001], [-10.006, 1.415, 2.001], [-4.002, 0.0, 2.001], [0.0, 0.0, 2.001], [-8.005, 0.0, 2.001], [-4.002, 4.245, 4.002], [0.0, 4.245, 4.002], [-8.005, 4.245, 4.002], [-2.001, 2.83, 4.002], [-10.006, 2.83, 4.002], [-6.004, 2.83, 4.002], [-2.001, 1.415, 6.004], [-10.006, 1.415, 6.004], [-6.004, 1.415, 6.004], [0.0, 0.0, 6.004], [-8.005, 0.0, 6.004], [-4.002, 0.0, 6.004], [-4.016, 4.24, 7.983], [-11.983, 4.232, 7.981], [-8.017, 4.241, 8.01], [-1.992, 2.854, 7.998], [-6.031, 2.824, 8.038], [-9.992, 2.78, 8.05], [-4.059, 5.775, 9.863], [-11.892, 5.75, 9.874], [-8.08, 5.73, 9.932], [-1.974, 1.409, 9.999], [-6.057, 1.444, 10.085], [-9.993, 1.529, 10.135], [-3.95, 4.251, 11.794], [-0.15, 4.428, 11.924], [-2.006, 2.847, 11.985], [-7.822, 4.391, 12.13], [-6.019, 2.656, 12.394], [-6.75, 0.794, 13.756], [-1.093, 0.526, 13.878], [-8.385, 2.539, 13.922], [-10.621, 3.556, 14.003], [-9.042, 5.256, 14.147], [-3.28, 5.136, 14.188], [-2.488, 2.354, 14.207], [-4.79, 3.348, 14.236], [-9.814, 1.341, 15.44], [-0.103, 2.298, 15.416], [-1.652, 4.093, 15.499], [-5.588, 5.215, 15.54], [-11.443, 5.248, 15.564], [-3.97, 1.226, 15.592], [-7.74, 4.077, 15.65], [-6.254, 2.308, 15.789], [-9.219, 5.217, 17.114], [-3.161, 5.179, 17.094], [-2.482, 2.381, 17.12], [-8.515, 2.364, 17.212], [-0.878, 0.674, 17.112], [-10.798, 3.429, 17.128], [-6.951, 0.579, 17.226], [-4.776, 3.49, 17.227], [-3.892, 1.253, 18.717], [-9.92, 1.253, 18.763], [-1.782, 4.115, 18.719], [-7.821, 4.116, 18.782], [-0.201, 2.367, 18.764], [-6.221, 2.362, 18.735], [-11.5, 5.192, 18.678], [-5.496, 5.194, 18.814], [-2.483, 2.364, 20.313], [-8.5, 2.38, 20.35], [-3.211, 5.19, 20.343], [-9.195, 5.187, 20.419], [-10.808, 3.5, 20.337], [-4.807, 3.42, 20.361], [-0.889, 0.608, 20.341], [-6.926, 0.649, 20.382]]}, "structure_relaxed_in_r2scan": {"lattice_angstrom": [[0.0, 5.66, 0.0], [-12.007, 0.0, 0.0], [0.875, -0.309, 38.861]], "species": ["Ge", "Ge", "Ge", "Ge", "Ni", "Ni", "Ni", "Ni", "Ni", "Ni", "Ni", "Ge", "Ni", "Ge", "Ge", "Ge", "Ni", "Ni", "Ge", "Ni", "Ge", "Ge", "Ni", "Te", "Be", "Be", "Te", "Te", "Te", "Te", "Te", "Be", "Be", "Be", "Be", "Be", "Be", "Te", "Te", "Te", "Te", "Te", "Te", "Be", "Be", "Be", "Te", "Te", "Te", "Be", "Be", "Be", "Te", "Te", "Te", "Be", "Be", "Be", "Te", "Te", "Te", "Be", "Be", "Be", "Te", "Te", "Te", "Be", "Be", "Be", "Te", "Te", "Te", "Be", "Be", "Be", "Te", "Te", "Te", "Be", "Be", "Be", "Te", "Te", "Te", "Be", "Be", "Be", "Be", "Be", "Be", "Te", "Te", "Te", "Te", "Te", "Be", "Te", "Ni", "Ge", "Ge", "Ni", "Ge", "Ni", "Ni", "Ni", "Ge", "Ge", "Ni", "Ge", "Ni", "Ni", "Ge", "Ge", "Ni", "Ni", "Ni", "Ni", "Ni", "Ge", "Ge", "Ge", "Ge", "Ge", "Ge", "Ge", "Ge", "Ni", "Ni", "Ni", "Ni", "Ni", "Ni", "Ni", "Ni", "Ge", "Ge", "Ge", "Ge"], "cartesian_positions_angstrom": [[-10.86, 1.563, -17.005], [-4.78, 1.626, -16.996], [-2.652, 4.404, -16.995], [-8.596, 4.392, -16.855], [-6.343, 5.504, -16.969], [-1.083, 2.658, -17.03], [-0.415, 5.467, -16.86], [-7.052, 2.61, -16.87], [-9.342, 2.567, -15.532], [-10.072, 5.604, -15.499], [-4.099, 5.565, -15.485], [-11.487, 3.719, -15.399], [-3.371, 2.703, -15.355], [-5.652, 3.822, -15.37], [-1.803, 1.011, -15.289], [-7.792, 0.805, -15.24], [-0.286, 5.473, -14.054], [-7.063, 2.628, -13.954], [-2.535, 4.434, -13.966], [-0.968, 2.714, -13.887], [-4.893, 1.691, -13.84], [-10.746, 1.542, -13.796], [-6.209, 5.464, -13.751], [-7.929, 4.28, -12.165], [-9.938, 2.793, -12.062], [-5.918, 2.86, -11.95], [-4.316, 4.707, -11.994], [-11.904, 4.191, -11.956], [-2.001, 1.525, -10.098], [-9.975, 1.396, -10.05], [-5.994, 1.479, -9.952], [-7.953, 5.684, -9.988], [-0.094, 5.728, -9.969], [-3.939, 5.829, -9.847], [-1.984, 2.8, -8.042], [-10.005, 2.826, -8.019], [-6.002, 2.879, -7.961], [-8.007, 4.254, -8.017], [0.007, 4.249, -8.017], [-3.985, 4.25, -7.998], [-2.001, 1.415, -6.004], [-10.006, 1.415, -6.004], [-6.004, 1.415, -6.004], [0.0, 0.0, -6.004], [-8.005, 0.0, -6.004], [-4.002, 0.0, -6.004], [0.0, 4.245, -4.002], [-8.005, 4.245, -4.002], [-4.002, 4.245, -4.002], [-10.006, 2.83, -4.002], [-6.004, 2.83, -4.002], [-2.001, 2.83, -4.002], [-10.006, 1.415, -2.001], [-6.004, 1.415, -2.001], [-2.001, 1.415, -2.001], [-8.005, 0.0, -2.001], [-4.002, 0.0, -2.001], [0.0, 0.0, -2.001], [-8.005, 4.245, 0.0], [-4.002, 4.245, 0.0], [0.0, 4.245, 0.0], [-6.004, 2.83, 0.0], [-2.001, 2.83, 0.0], [-10.006, 2.83, 0.0], [-6.004, 1.415, 2.001], [-2.001, 1.415, 2.001], [-10.006, 1.415, 2.001], [-4.002, 0.0, 2.001], [0.0, 0.0, 2.001], [-8.005, 0.0, 2.001], [-4.002, 4.245, 4.002], [0.0, 4.245, 4.002], [-8.005, 4.245, 4.002], [-2.001, 2.83, 4.002], [-10.006, 2.83, 4.002], [-6.004, 2.83, 4.002], [-2.001, 1.415, 6.004], [-10.006, 1.415, 6.004], [-6.004, 1.415, 6.004], [0.0, 0.0, 6.004], [-8.005, 0.0, 6.004], [-4.002, 0.0, 6.004], [-4.021, 4.244, 7.983], [-11.99, 4.235, 7.981], [-8.021, 4.25, 8.028], [-1.999, 2.856, 7.993], [-6.033, 2.832, 8.032], [-9.999, 2.79, 8.042], [-4.063, 5.764, 9.876], [-11.913, 5.759, 9.86], [-8.094, 5.769, 9.934], [-1.985, 1.404, 9.996], [-6.057, 1.451, 10.083], [-10.014, 1.535, 10.119], [-3.957, 4.215, 11.784], [-0.163, 4.432, 11.918], [-2.008, 2.823, 11.986], [-7.795, 4.394, 12.136], [-6.043, 2.636, 12.399], [-6.722, 0.772, 13.746], [-1.088, 0.508, 13.915], [-8.391, 2.542, 13.901], [-10.647, 3.552, 14.016], [-9.044, 5.244, 14.149], [-3.27, 5.139, 14.168], [-2.472, 2.334, 14.218], [-4.765, 3.347, 14.231], [-9.852, 1.343, 15.41], [-0.116, 2.291, 15.411], [-1.671, 4.083, 15.509], [-5.567, 5.18, 15.579], [-11.441, 5.219, 15.576], [-3.978, 1.221, 15.583], [-7.723, 4.074, 15.644], [-6.241, 2.298, 15.762], [-9.221, 5.226, 17.11], [-3.156, 5.183, 17.109], [-2.477, 2.369, 17.154], [-8.516, 2.365, 17.146], [-0.872, 0.677, 17.113], [-10.782, 3.403, 17.124], [-6.965, 0.581, 17.203], [-4.762, 3.456, 17.21], [-3.912, 1.238, 18.72], [-9.896, 1.263, 18.753], [-1.762, 4.118, 18.714], [-7.824, 4.084, 18.753], [-0.184, 2.359, 18.788], [-6.218, 2.344, 18.753], [-11.483, 5.179, 18.644], [-5.506, 5.172, 18.758], [-2.476, 2.367, 20.262], [-8.496, 2.383, 20.362], [-3.204, 5.196, 20.328], [-9.174, 5.188, 20.377], [-10.781, 3.509, 20.33], [-4.794, 3.44, 20.343], [-0.883, 0.587, 20.31], [-6.922, 0.632, 20.363]]}}], "notes_on_the_results": {"notes": ["in cells 1, 2, 3 and 4 the two interfaces together are rich in the semiconductor's anions, as the search could choose among a face's endings and add atoms; a real contact with fewer to draw on could have another barrier", "the search could add or remove atoms at the chemical potentials given, as if from a reservoir, and the interface energy includes what that gained; had the two crystals been their only source, with pure elements left over, the same cells would give 1.68 J/m², or less if those elements reacted in turn"]}, "run_times": ["structure search with the learned potential PET-MAD, 7 runs (139 to 271 atoms): 687 to 2,370 s each on 16 vCPUs (AMD EPYC).", "r²SCAN relaxation in our DFT code, 3 runs (207 to 257 atoms): 282 to 626 s each on 60 vCPUs (AMD EPYC).", "r²SCAN single point in our DFT code (232 atoms): 1,631 s on 60 vCPUs (AMD EPYC).", "r²SCAN single point in our DFT code, 2 runs (207 to 257 atoms): 368 to 455 s each on 60 vCPUs (AMD EPYC).", "r²SCAN relaxation in our DFT code (139 atoms): 167 s on 16 vCPUs (AMD EPYC).", "r²SCAN single point in our DFT code (139 atoms): 190 s on 16 vCPUs (Intel Xeon)."]}